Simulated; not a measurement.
{"formula": "InGa3Sb4", "space_group": "P-43m", "property": "electronic permittivity and Born charges", "method": {"name": "HSE06 perturbation theory, with the ions held, on the structure from r²SCAN+rVV10", "program": "dft", "known_error": "In our tests of HSE06 on 19 crystals without moments, the electronic permittivity was typically 2% from the measured one, and at worst 35% too low."}, "notes": ["The indices and the reflectance, at normal incidence, hold well below the gap and above the vibrations, and the polarisability is by Clausius and Mossotti's relation.", "Tensors have x along a and y in the plane of a and b, and a Born tensor is that of the atom at its site's listed position, with a row for each direction of the field.", "The structure's stability wasn't tested in HSE06.", "The remaining notes are on the crystal's structure and ground state.", "With spin–orbit coupling a gap in r²SCAN+rVV10 is usually too narrow, so it needn't be nearer the real one than the gap without."], "caution": "Some of these results are doubtful; see the notes after them.", "structure": {"cell": {"a": 6.211}, "sites": [["In", "1a", 0, 0, 0], ["Ga", "3c", 0, 0.5, 0.5], ["Sb", "4e", 0.2583, 0.2583, 0.2583]], "relaxed_in": "r²SCAN+rVV10", "starting_structure": "an ordered model of a disordered alloy, made by putting other elements into a structure from the Materials Project or the Crystallography Open Database and relaxing it with the learned potential PET-OMat"}, "values": {"electronic_permittivity": 14.3, "refractive_index": 3.78, "principal_refractive_indices": [3.782, 3.782, 3.782], "birefringence": 0.0, "reflectance_below_the_gap": 0.338, "electronic_polarisability_Å3_per_formula_unit": 46.7, "electronic_permittivity_tensor": [[14.3, 0, 0], [0, 14.3, 0], [0, 0, 14.3]], "born_charges_e": [{"site": "In", "mean": 1.94}, {"site": "Ga", "mean": 1.94, "tensor": [[2.12, 0, 0], [0, 1.85, 0], [0, 0, 1.85]]}, {"site": "Sb", "mean": -1.94, "tensor": [[-1.94, 0.09, 0.09], [0.09, -1.94, 0.09], [0.09, 0.09, -1.94]]}]}, "ground_state": {"method": "r²SCAN+rVV10", "program": "dft", "energy_above_hull_meV_per_atom": 14, "magnetic_order": "none"}, "notes_on_the_results": {"notes": ["Where the gap without exact exchange is narrow or closed, as it is here, HSE06's electronic permittivity can be far off.", "Spin–orbit coupling closes the gap in r²SCAN+rVV10, so these values, which leave it out, may be far off.", "The remaining notes are on the crystal's structure and ground state.", "In r²SCAN+rVV10, a gap as narrow as this crystal's is often half the real one, or less."]}, "run_times": {"this_property": ["HSE06 single point (8 atoms, 32 k-points): 24 s on 16 vCPUs (Intel Xeon).", "HSE06 DFPT permittivity and Born charges with their ground state (8 atoms, 32 k-points, 1,440-point non-uniform k-mesh for the field's response in a reduced basis, 2×2×2 k-mesh for the exact exchange in that response): 11 min on 32 vCPUs (AMD EPYC).", "Together these used 5.9 vCPU-hours."]}}